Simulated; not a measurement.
{"formula": "Pb7O4(BO3)Br3", "space_group": "C2/c", "property": "the gap and the moments in HISS, a hybrid with two range separations", "method": {"name": "a middle-range hybrid, starting from the crystal as relaxed in r²SCAN", "program": "dft", "run_in": "HISS", "in_general": "HISS has exact exchange only at middle range (Lucero et al., 2012). Spin–orbit coupling and zero-point motion are left out. Allowing for those, in our tests it usually beat HSE06 in main-group semiconductors above 1.5 eV (tetrahedral ones mostly within 0.3), copper and silver halides, and wide-gap ionic crystals, though there it stays too narrow. Narrower gaps were too wide, and transition-metal oxides' by up to 3 eV. The DFT code gives the levels and the moments, and our own scripts find the band edges among them.", "caveats": ["Spin–orbit coupling, which is left out, may narrow this gap. In our tests on 186 insulators with lead, pooled over methods from PBE and r²SCAN to hybrids and G₀W₀, it took 0.3 eV off the gap in the median, and up to 1.4.", "The authors of HISS fitted its three parameters partly to the band gaps of a small set of solids, and this crystal may have been among them."]}, "notes": ["The DFT code calculated the crystal as relaxed in r²SCAN, with no atom moved, in HISS, which has exact exchange only at middle range, on PBE: at most 36%, where two electrons are 0.8 Å apart, and none where they meet or are far apart."], "values": {"band_gap_by_HISS_in_eV": 3.19, "excess_of_the_least_direct_gap_over_the_band_gap_by_HISS_in_eV": 0.04}, "structure": {"cell": {"a": 16.476, "b": 8.943, "c": 21.545, "beta": 98.27}, "sites": [["Pb", "8f", 0.0316, 0.1526, 0.9477], ["Pb", "8f", 0.0387, 0.2394, 0.1138], ["Pb", "8f", 0.1109, 0.461, 0.5147], ["Pb", "8f", 0.115, 0.368, 0.6816], ["Pb", "8f", 0.1424, 0.2312, 0.283], ["Pb", "8f", 0.1885, 0.0654, 0.5773], ["Pb", "8f", 0.2315, 0.1677, 0.8543], ["B", "8f", 0.2173, 0.0039, 0.7143], ["O", "8f", 0.0155, 0.3468, 0.0187], ["O", "8f", 0.065, 0.0445, 0.0496], ["O", "8f", 0.1019, 0.2614, 0.5884], ["O", "8f", 0.1424, 0.4222, 0.1234], ["O", "8f", 0.1901, 0.1066, 0.1717], ["O", "8f", 0.2289, 0.031, 0.2776], ["O", "8f", 0.2317, 0.1463, 0.6945], ["Br", "4c", 0.25, 0.25, 0], ["Br", "4e", 0, 0.9641, 0.25], ["Br", "8f", 0.0737, 0.4627, 0.8491], ["Br", "8f", 0.1694, 0.1397, 0.4152]], "relaxed_in": "r²SCAN", "starting_structure": "a measured one from the Crystallography Open Database"}, "notes_on_the_results": {"notes": ["Band gap (HISS): 3.19 eV, indirect, from a point near k = (0.13, 0.4, 0) to Γ. At their nearest, the two edges' k-points lie 0.29 Å⁻¹ apart. The least direct gap is 3.23 eV, at Γ. Spin–orbit coupling, which is left out, may narrow this gap. In our tests on 186 insulators with lead, pooled over methods from PBE and r²SCAN to hybrids and G₀W₀, it took 0.3 eV off the gap in the median, and up to 1.4. r²SCAN's own gap is 2.31 eV, and its least direct gap is 2.35 eV. Here k is in the reciprocal axes of the conventional cell."]}, "run_times": {"this_calculation": ["HISS single point with band energies (72 atoms, 4 k-points, bands at 1 k-point): 15 min on 32 vCPUs (AMD EPYC)."]}}